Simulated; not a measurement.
{"formula": "Sc4OsCd3", "space_group": "P4/mmm", "property": "optical response and colour of a metal", "method": {"name": "r²SCAN", "program": "dft", "known_error": "In our tests on 21 metals, its reflectance near 633 nm missed the measured one by 4 percentage points in the median, but by 19 to 28 in copper, TiN and AuAl₂, and in an earlier test by 38 in VN."}, "notes": ["The spectrum is that of independent particles, without local fields or spin–orbit coupling. The free electrons' damping isn't calculated, but taken as 0.1 eV. The transitions between bands are smeared by 0.1 eV, and their lifetimes, which would smooth peaks and dips, are left out.", "A reflectance is a flat surface's at normal incidence, and the colour is that of its mirror reflection in daylight. They and ε are means over polarisations. The film is free-standing and has that mean ε, and the sunlight is AM1.5G. The sphere is far smaller than the wavelength, and a value for a range is a mean over photon energy.", "The lowest plasmon is taken as the first energy at which ε₁ rises through zero with an ε₂ under 2, or under 5 if that zero is sharp. The strongest peak of energy loss can lie far higher. Over 8 eV ε₁ often grazes zero, so the plasmon can be many eV wide, and another zero could have counted. Its energy hasn't been tested against measurement."], "values": {"unscreened_plasma_energy_of_free_electrons_eV": 4.24, "least_unscreened_plasma_energy_over_polarisations_eV": 4.18, "polarisation_of_plasmon_and_onset": "none, as they are those of the mean ε", "lowest_plasmon_eV": 12.54, "interband_onset_eV": null, "reflectance_percent": {"450 nm": 45, "550 nm": 47, "633 nm": 47, "650 nm": 47}, "permittivity_at_633_nm": {"ε1": 4.1, "ε2": 17}, "interband_ε2": {"0.5 eV": 36, "0.75 eV": 14, "1 eV": 12, "1.25 eV": 11, "1.5 eV": 13, "2 eV": 17, "3 eV": 11, "5 eV": 10}, "colour_CIELAB": {"L*": 74, "a*": 0, "b*": 2, "C*": 2}, "sunlight_absorbed_by_an_opaque_piece_percent": 48, "daylight_through_a_10_nm_film_percent": 28, "width_of_hyperbolic_range_eV": 0.0, "absorption_of_a_small_sphere_in_water_um2_per_um3": {"400 to 700 nm": 16, "700 to 1350 nm": 8.2}, "mean_interband_ε2_from_800_to_2500_nm": 15}, "structure": {"cell": {"a": 3.3, "c": 15.024}, "sites": [["Sc", "2g", 0, 0, 0.1004], ["Sc", "2g", 0, 0, 0.3666], ["Os", "1c", 0.5, 0.5, 0], ["Cd", "1d", 0.5, 0.5, 0.5], ["Cd", "2h", 0.5, 0.5, 0.2357]], "relaxed_in": "r²SCAN", "starting_structure": "a calculated one from the Alexandria database"}, "ground_state": {"method": "r²SCAN", "program": "dft", "energy_above_hull_meV_per_atom": 8, "magnetic_order": "none"}, "notes_on_the_results": {"notes": ["The free electrons' plasma energy is 4.24 eV (4.2 across c and 4.4 along c). The mean ε₁ first rises through zero at 1.25 eV, but with an ε₂ of 12 that is too damped to count as a plasmon. The lowest zero that is sharp, or has little loss, is the plasmon at 12.54 eV.", "Up to 8 eV, the mean ε₂ of the transitions between bands has a local peak of 17 at 1.8 eV. It is already over 1 at 0.3 eV, the lowest energy that is looked at, so no onset is given. A clear window, in which it stays under 1 just above the plasmon, is looked for only where the plasmon lies under 5 eV.", "At 633 nm, depending on the polarisation, it reflects 49% across c and 44% along c, a contrast of 4 points by the unrounded values.", "The absorption of a small sphere of it in water has no strong, clear peak between 0.5 and 5 eV, but rises to 54 μm² per μm³ by 5 eV. The sphere's plasmon needs ε₁ near −3.5 and a small ε₂.", "From 1.12 eV to 1.55 eV, ε₁ is negative for one polarisation and positive for another, and that is the widest of several such stretches. But to count as hyperbolic it has to be larger in size than ε₂ in both, and no such range is 0.05 eV wide. Within that stretch it comes nearest at 1.32 eV, where ε is 6.4 + 12i across c and −6.7 + 12i along c."]}, "run_times": {"this_property": ["r²SCAN single point with independent-particle optics (8 atoms, 324 k-points, 162-point k-mesh for the optics, 135 bands, k·p interpolation between the k-points): 39 s on 4 vCPUs (AMD EPYC)."]}}